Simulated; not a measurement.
{"series": "A film of tetragonal (P4mm) BaTiO₃ (001), 17 cation planes thick, at the polar bulk's lattice, between Ni-ended NiAl(001) electrodes", "what_changes": "the film's endings", "about": "These values are gathered from the members' own records, and the series may have further members that aren't given here. A pair of members is compared in the methods that have both. The methods disagree on it if two put it in opposite orders, each by more than any stated margin, and it's otherwise too close to tell if one is within that margin. Signs are counted likewise. A percentage is null where the mean size is within the margin. Agreement between methods doesn't show that they're right.", "quantities": [{"quantity": "the electron barrier with the polarisation pointing away from the electrode, where HSE06 was also run in the whole stack, in eV", "methods_and_checks": ["Each is a shorted, periodic stack at 0 K, relaxed in r²SCAN+rVV10 in VASP from one domain, with interfaces that the learned potential PET-MAD proposed. The other methods are single points on that structure. The electrodes are strained onto the film, by amounts and in cells that can differ between members. An alloy is one ordered arrangement. A stack with an electrode of pure Fe, Co or Ni has collinear spin, and any other has no spin, even if it's magnetic. A barrier is the distance from the Fermi level to the film's band edge, extrapolated to its outermost cations along the straight line of the electrostatic potential at its middle's atoms, whose slope is the field. In a polar (001) fluorite that line is fitted with a tail from each face, which falls to 31% a plane, so its field is the one that the middle would have without the faces' distortions. The values with HSE06's edges are r²SCAN+rVV10's, moved by HSE06's shift of the edge in the film's bulk, so for one bulk their changes are r²SCAN+rVV10's own. These ideal interfaces miss our marks against measured ones, which are rough, oxidised and full of defects. Our 52 barriers with HSE06's edges are a mean of 0.6 eV (28%) off, counting three that we couldn't calculate as wholly wrong, and their changes between electrodes 0.47 eV (94%), with 71% of signs right. In GaN the Fermi level always came out too near the valence band, by up to 1.2 eV. In our own tests, HSE06 in the whole stack differed from its edges alone by a mean of 0.15 eV, and by up to 0.7 (25%). An electrode twice as thick moved two stacks' barriers by up to 0.07 eV (3%), and Quantum ESPRESSO matched VASP's PBEsol barriers to a mean of 0.01 eV (under 1%). Faces of nearly the same energy can have very different barriers, and the search can miss a lower one. Between HfO₂, Hf₀.₅Zr₀.₅O₂ and ZrO₂ on one electrode, beyond the usual shift between those films, 30% of the barriers differed by over 0.25 eV (14% of their mean), and the worst by 2.5 eV, which can reverse the change on switching. So such a difference may come from the face that was found, and not from the film or electrode."], "members": [{"member": "ending in BaO", "note": "It has doubts on a band edge that may pin a lower method.", "HSE06's edges on r²SCAN+rVV10's line-up": 1.06, "HSE06 in the whole stack": 1.2}, {"member": "ending in TiO₂", "note": "It has doubts on the k-mesh. ", "HSE06's edges on r²SCAN+rVV10's line-up": 0.5, "HSE06 in the whole stack": 0.28}], "agreement": {"margin": 0.05, "HSE06 in the whole stack against HSE06's edges on r²SCAN+rVV10's line-up": {"on_each_member's_sign": {"agree": 2, "disagree": 0}, "on_each_pair's_order": {"agree": 1, "disagree": 0}, "mean_difference": -0.04, "mean_absolute_difference_as_percent_of_the_mean_size": 23.1, "mean_absolute_difference_in_changes_between_members_as_percent_of_their_mean_size": 64.3}}}, {"quantity": "the electron barrier with the polarisation pointing towards the electrode, where HSE06 was also run in the whole stack, in eV", "methods_and_checks": ["Each is a shorted, periodic stack at 0 K, relaxed in r²SCAN+rVV10 in VASP from one domain, with interfaces that the learned potential PET-MAD proposed. The other methods are single points on that structure. The electrodes are strained onto the film, by amounts and in cells that can differ between members. An alloy is one ordered arrangement. A stack with an electrode of pure Fe, Co or Ni has collinear spin, and any other has no spin, even if it's magnetic. A barrier is the distance from the Fermi level to the film's band edge, extrapolated to its outermost cations along the straight line of the electrostatic potential at its middle's atoms, whose slope is the field. In a polar (001) fluorite that line is fitted with a tail from each face, which falls to 31% a plane, so its field is the one that the middle would have without the faces' distortions. The values with HSE06's edges are r²SCAN+rVV10's, moved by HSE06's shift of the edge in the film's bulk, so for one bulk their changes are r²SCAN+rVV10's own. These ideal interfaces miss our marks against measured ones, which are rough, oxidised and full of defects. Our 52 barriers with HSE06's edges are a mean of 0.6 eV (28%) off, counting three that we couldn't calculate as wholly wrong, and their changes between electrodes 0.47 eV (94%), with 71% of signs right. In GaN the Fermi level always came out too near the valence band, by up to 1.2 eV. In our own tests, HSE06 in the whole stack differed from its edges alone by a mean of 0.15 eV, and by up to 0.7 (25%). An electrode twice as thick moved two stacks' barriers by up to 0.07 eV (3%), and Quantum ESPRESSO matched VASP's PBEsol barriers to a mean of 0.01 eV (under 1%). Faces of nearly the same energy can have very different barriers, and the search can miss a lower one. Between HfO₂, Hf₀.₅Zr₀.₅O₂ and ZrO₂ on one electrode, beyond the usual shift between those films, 30% of the barriers differed by over 0.25 eV (14% of their mean), and the worst by 2.5 eV, which can reverse the change on switching. So such a difference may come from the face that was found, and not from the film or electrode."]}, {"quantity": "the electron barrier at the top electrode, with the polarisation pointing towards it, with HSE06's band edges, in eV", "methods_and_checks": ["Each is a shorted, periodic stack at 0 K, relaxed in r²SCAN+rVV10 in VASP from one domain, with interfaces that the learned potential PET-MAD proposed. The other methods are single points on that structure. The electrodes are strained onto the film, by amounts and in cells that can differ between members. An alloy is one ordered arrangement. A stack with an electrode of pure Fe, Co or Ni has collinear spin, and any other has no spin, even if it's magnetic. A barrier is the distance from the Fermi level to the film's band edge, extrapolated to its outermost cations along the straight line of the electrostatic potential at its middle's atoms, whose slope is the field. In a polar (001) fluorite that line is fitted with a tail from each face, which falls to 31% a plane, so its field is the one that the middle would have without the faces' distortions. The values with HSE06's edges are r²SCAN+rVV10's, moved by HSE06's shift of the edge in the film's bulk, so for one bulk their changes are r²SCAN+rVV10's own. These ideal interfaces miss our marks against measured ones, which are rough, oxidised and full of defects. Our 52 barriers with HSE06's edges are a mean of 0.6 eV (28%) off, counting three that we couldn't calculate as wholly wrong, and their changes between electrodes 0.47 eV (94%), with 71% of signs right. In GaN the Fermi level always came out too near the valence band, by up to 1.2 eV. In our own tests, HSE06 in the whole stack differed from its edges alone by a mean of 0.15 eV, and by up to 0.7 (25%). An electrode twice as thick moved two stacks' barriers by up to 0.07 eV (3%), and Quantum ESPRESSO matched VASP's PBEsol barriers to a mean of 0.01 eV (under 1%). Faces of nearly the same energy can have very different barriers, and the search can miss a lower one. Between HfO₂, Hf₀.₅Zr₀.₅O₂ and ZrO₂ on one electrode, beyond the usual shift between those films, 30% of the barriers differed by over 0.25 eV (14% of their mean), and the worst by 2.5 eV, which can reverse the change on switching. So such a difference may come from the face that was found, and not from the film or electrode."]}, {"quantity": "the electron barrier at the top electrode, with the polarisation pointing towards it, in eV", "methods_and_checks": ["Each is a shorted, periodic stack at 0 K, relaxed in r²SCAN+rVV10 in VASP from one domain, with interfaces that the learned potential PET-MAD proposed. The other methods are single points on that structure. The electrodes are strained onto the film, by amounts and in cells that can differ between members. An alloy is one ordered arrangement. A stack with an electrode of pure Fe, Co or Ni has collinear spin, and any other has no spin, even if it's magnetic. A barrier is the distance from the Fermi level to the film's band edge, extrapolated to its outermost cations along the straight line of the electrostatic potential at its middle's atoms, whose slope is the field. In a polar (001) fluorite that line is fitted with a tail from each face, which falls to 31% a plane, so its field is the one that the middle would have without the faces' distortions. These ideal interfaces miss our marks against measured ones, which are rough, oxidised and full of defects. Our 52 barriers with HSE06's edges are a mean of 0.6 eV (28%) off, counting three that we couldn't calculate as wholly wrong, and their changes between electrodes 0.47 eV (94%), with 71% of signs right. In GaN the Fermi level always came out too near the valence band, by up to 1.2 eV. In our own tests, HSE06 in the whole stack differed from its edges alone by a mean of 0.15 eV, and by up to 0.7 (25%). An electrode twice as thick moved two stacks' barriers by up to 0.07 eV (3%), and Quantum ESPRESSO matched VASP's PBEsol barriers to a mean of 0.01 eV (under 1%). Faces of nearly the same energy can have very different barriers, and the search can miss a lower one. Between HfO₂, Hf₀.₅Zr₀.₅O₂ and ZrO₂ on one electrode, beyond the usual shift between those films, 30% of the barriers differed by over 0.25 eV (14% of their mean), and the worst by 2.5 eV, which can reverse the change on switching. So such a difference may come from the face that was found, and not from the film or electrode."], "members": [{"member": "ending in BaO", "note": "It has doubts on a band edge that may pin a lower method.", "r²SCAN+rVV10": 0.44, "PBEsol": 0.34, "LDA": 0.26, "RPBE": 0.38}, {"member": "ending in TiO₂", "note": "It has doubts on the k-mesh. ", "r²SCAN+rVV10": -0.26, "PBEsol": -0.27, "LDA": -0.27, "RPBE": -0.26}], "agreement": {"margin": 0.05, "all methods": {"on_each_member's_sign": {"agree": 2, "disagree": 0}, "on_each_pair's_order": {"agree": 1, "disagree": 0}}, "PBEsol against r²SCAN+rVV10": {"on_each_member's_sign": {"agree": 2, "disagree": 0}, "on_each_pair's_order": {"agree": 1, "disagree": 0}, "mean_difference": -0.055, "mean_absolute_difference_as_percent_of_the_mean_size": 15.7, "mean_absolute_difference_in_changes_between_members_as_percent_of_their_mean_size": 12.9}, "LDA against r²SCAN+rVV10": {"on_each_member's_sign": {"agree": 2, "disagree": 0}, "on_each_pair's_order": {"agree": 1, "disagree": 0}, "mean_difference": -0.095, "mean_absolute_difference_as_percent_of_the_mean_size": 27.1, "mean_absolute_difference_in_changes_between_members_as_percent_of_their_mean_size": 24.3}, "RPBE against r²SCAN+rVV10": {"on_each_member's_sign": {"agree": 2, "disagree": 0}, "on_each_pair's_order": {"agree": 1, "disagree": 0}, "mean_difference": -0.03, "mean_absolute_difference_as_percent_of_the_mean_size": 8.6, "mean_absolute_difference_in_changes_between_members_as_percent_of_their_mean_size": 8.6}}}, {"quantity": "the electron barrier at the top electrode, with the polarisation pointing away from it, with HSE06's band edges, in eV", "methods_and_checks": ["Each is a shorted, periodic stack at 0 K, relaxed in r²SCAN+rVV10 in VASP from one domain, with interfaces that the learned potential PET-MAD proposed. The other methods are single points on that structure. The electrodes are strained onto the film, by amounts and in cells that can differ between members. An alloy is one ordered arrangement. A stack with an electrode of pure Fe, Co or Ni has collinear spin, and any other has no spin, even if it's magnetic. A barrier is the distance from the Fermi level to the film's band edge, extrapolated to its outermost cations along the straight line of the electrostatic potential at its middle's atoms, whose slope is the field. In a polar (001) fluorite that line is fitted with a tail from each face, which falls to 31% a plane, so its field is the one that the middle would have without the faces' distortions. The values with HSE06's edges are r²SCAN+rVV10's, moved by HSE06's shift of the edge in the film's bulk, so for one bulk their changes are r²SCAN+rVV10's own. These ideal interfaces miss our marks against measured ones, which are rough, oxidised and full of defects. Our 52 barriers with HSE06's edges are a mean of 0.6 eV (28%) off, counting three that we couldn't calculate as wholly wrong, and their changes between electrodes 0.47 eV (94%), with 71% of signs right. In GaN the Fermi level always came out too near the valence band, by up to 1.2 eV. In our own tests, HSE06 in the whole stack differed from its edges alone by a mean of 0.15 eV, and by up to 0.7 (25%). An electrode twice as thick moved two stacks' barriers by up to 0.07 eV (3%), and Quantum ESPRESSO matched VASP's PBEsol barriers to a mean of 0.01 eV (under 1%). Faces of nearly the same energy can have very different barriers, and the search can miss a lower one. Between HfO₂, Hf₀.₅Zr₀.₅O₂ and ZrO₂ on one electrode, beyond the usual shift between those films, 30% of the barriers differed by over 0.25 eV (14% of their mean), and the worst by 2.5 eV, which can reverse the change on switching. So such a difference may come from the face that was found, and not from the film or electrode."], "members": [{"member": "ending in BaO", "note": "It has doubts on a band edge that may pin a lower method.", "HSE06's edges on r²SCAN+rVV10's line-up": 1.06}, {"member": "ending in TiO₂", "note": "It has doubts on the k-mesh. ", "HSE06's edges on r²SCAN+rVV10's line-up": 0.48}]}, {"quantity": "the electron barrier at the top electrode, with the polarisation pointing away from it, in eV", "methods_and_checks": ["Each is a shorted, periodic stack at 0 K, relaxed in r²SCAN+rVV10 in VASP from one domain, with interfaces that the learned potential PET-MAD proposed. The other methods are single points on that structure. The electrodes are strained onto the film, by amounts and in cells that can differ between members. An alloy is one ordered arrangement. A stack with an electrode of pure Fe, Co or Ni has collinear spin, and any other has no spin, even if it's magnetic. A barrier is the distance from the Fermi level to the film's band edge, extrapolated to its outermost cations along the straight line of the electrostatic potential at its middle's atoms, whose slope is the field. In a polar (001) fluorite that line is fitted with a tail from each face, which falls to 31% a plane, so its field is the one that the middle would have without the faces' distortions. These ideal interfaces miss our marks against measured ones, which are rough, oxidised and full of defects. Our 52 barriers with HSE06's edges are a mean of 0.6 eV (28%) off, counting three that we couldn't calculate as wholly wrong, and their changes between electrodes 0.47 eV (94%), with 71% of signs right. In GaN the Fermi level always came out too near the valence band, by up to 1.2 eV. In our own tests, HSE06 in the whole stack differed from its edges alone by a mean of 0.15 eV, and by up to 0.7 (25%). An electrode twice as thick moved two stacks' barriers by up to 0.07 eV (3%), and Quantum ESPRESSO matched VASP's PBEsol barriers to a mean of 0.01 eV (under 1%). Faces of nearly the same energy can have very different barriers, and the search can miss a lower one. Between HfO₂, Hf₀.₅Zr₀.₅O₂ and ZrO₂ on one electrode, beyond the usual shift between those films, 30% of the barriers differed by over 0.25 eV (14% of their mean), and the worst by 2.5 eV, which can reverse the change on switching. So such a difference may come from the face that was found, and not from the film or electrode."], "members": [{"member": "ending in BaO", "note": "It has doubts on a band edge that may pin a lower method.", "r²SCAN+rVV10": 0.67, "PBEsol": 0.54, "LDA": 0.49, "RPBE": 0.59}, {"member": "ending in TiO₂", "note": "It has doubts on the k-mesh. ", "r²SCAN+rVV10": 0.09, "PBEsol": 0.03, "LDA": 0.02, "RPBE": 0.05}], "agreement": {"margin": 0.05, "all methods": {"on_each_member's_sign": {"agree": 1, "disagree": 0, "too_close_to_tell": 1}, "on_each_pair's_order": {"agree": 1, "disagree": 0}}, "PBEsol against r²SCAN+rVV10": {"on_each_member's_sign": {"agree": 1, "disagree": 0, "too_close_to_tell": 1}, "on_each_pair's_order": {"agree": 1, "disagree": 0}, "mean_difference": -0.095, "mean_absolute_difference_as_percent_of_the_mean_size": 25.0, "mean_absolute_difference_in_changes_between_members_as_percent_of_their_mean_size": 12.1}, "LDA against r²SCAN+rVV10": {"on_each_member's_sign": {"agree": 1, "disagree": 0, "too_close_to_tell": 1}, "on_each_pair's_order": {"agree": 1, "disagree": 0}, "mean_difference": -0.125, "mean_absolute_difference_as_percent_of_the_mean_size": 32.9, "mean_absolute_difference_in_changes_between_members_as_percent_of_their_mean_size": 19.0}, "RPBE against r²SCAN+rVV10": {"on_each_member's_sign": {"agree": 1, "disagree": 0, "too_close_to_tell": 1}, "on_each_pair's_order": {"agree": 1, "disagree": 0}, "mean_difference": -0.06, "mean_absolute_difference_as_percent_of_the_mean_size": 15.8, "mean_absolute_difference_in_changes_between_members_as_percent_of_their_mean_size": 6.9}}}, {"quantity": "the upward polarisation in the film's middle, as a share of the bulk's at the same strain, after relaxing from the upward state", "methods_and_checks": ["Each is a shorted, periodic stack at 0 K, relaxed in r²SCAN+rVV10 in VASP from one domain, with interfaces that the learned potential PET-MAD proposed. The other methods are single points on that structure. The electrodes are strained onto the film, by amounts and in cells that can differ between members. An alloy is one ordered arrangement. A stack with an electrode of pure Fe, Co or Ni has collinear spin, and any other has no spin, even if it's magnetic. The barriers' changes on switching also miss our mark. Eight are a mean of 0.7 eV (130%) from measured ones, which is worse than guessing no change. SrRuO₃'s screening length on BaTiO₃ is 2.1 and 3.4 times two measured ones. An electrode twice as thick moved two stacks' changes by 0.05 eV (14 and 10%). Faces of nearly the same energy can have very different barriers, and the search can miss a lower one. Between HfO₂, Hf₀.₅Zr₀.₅O₂ and ZrO₂ on one electrode, beyond the usual shift between those films, 30% of the barriers differed by over 0.25 eV (14% of their mean), and the worst by 2.5 eV, which can reverse the change on switching. So such a difference may come from the face that was found, and not from the film or electrode."], "members": [{"member": "ending in BaO", "note": "It has doubts on a band edge that may pin a lower method."}, {"member": "ending in TiO₂", "note": "It has doubts on the k-mesh. ", "r²SCAN+rVV10": 0.78}]}, {"quantity": "the top electrode's electron barrier with the polarisation pointing away from it, less that with it pointing towards it, in eV", "methods_and_checks": ["Each is a shorted, periodic stack at 0 K, relaxed in r²SCAN+rVV10 in VASP from one domain, with interfaces that the learned potential PET-MAD proposed. The other methods are single points on that structure. The electrodes are strained onto the film, by amounts and in cells that can differ between members. An alloy is one ordered arrangement. A stack with an electrode of pure Fe, Co or Ni has collinear spin, and any other has no spin, even if it's magnetic. A barrier is the distance from the Fermi level to the film's band edge, extrapolated to its outermost cations along the straight line of the electrostatic potential at its middle's atoms, whose slope is the field. In a polar (001) fluorite that line is fitted with a tail from each face, which falls to 31% a plane, so its field is the one that the middle would have without the faces' distortions. A cubic electrode on a perovskite starts from one registry in both polarities, and otherwise each polarity has its own lowest interfaces. A change in their bonding can outweigh the imperfect screening, and reverse the sign. The barriers' changes on switching also miss our mark. Eight are a mean of 0.7 eV (130%) from measured ones, which is worse than guessing no change. SrRuO₃'s screening length on BaTiO₃ is 2.1 and 3.4 times two measured ones. An electrode twice as thick moved two stacks' changes by 0.05 eV (14 and 10%). Faces of nearly the same energy can have very different barriers, and the search can miss a lower one. Between HfO₂, Hf₀.₅Zr₀.₅O₂ and ZrO₂ on one electrode, beyond the usual shift between those films, 30% of the barriers differed by over 0.25 eV (14% of their mean), and the worst by 2.5 eV, which can reverse the change on switching. So such a difference may come from the face that was found, and not from the film or electrode."]}, {"quantity": "the top electrode's effective screening length, in Å", "methods_and_checks": ["Each is a shorted, periodic stack at 0 K, relaxed in r²SCAN+rVV10 in VASP from one domain, with interfaces that the learned potential PET-MAD proposed. The other methods are single points on that structure. The electrodes are strained onto the film, by amounts and in cells that can differ between members. An alloy is one ordered arrangement. A stack with an electrode of pure Fe, Co or Ni has collinear spin, and any other has no spin, even if it's magnetic. A barrier is the distance from the Fermi level to the film's band edge, extrapolated to its outermost cations along the straight line of the electrostatic potential at its middle's atoms, whose slope is the field. In a polar (001) fluorite that line is fitted with a tail from each face, which falls to 31% a plane, so its field is the one that the middle would have without the faces' distortions. The effective screening length is ε₀ times the barrier's change on switching, over the displacement field's. A cubic electrode on a perovskite starts from one registry in both polarities, and otherwise each polarity has its own lowest interfaces. A change in their bonding can outweigh the imperfect screening, and reverse the sign. The barriers' changes on switching also miss our mark. Eight are a mean of 0.7 eV (130%) from measured ones, which is worse than guessing no change. SrRuO₃'s screening length on BaTiO₃ is 2.1 and 3.4 times two measured ones. An electrode twice as thick moved two stacks' changes by 0.05 eV (14 and 10%). Faces of nearly the same energy can have very different barriers, and the search can miss a lower one. Between HfO₂, Hf₀.₅Zr₀.₅O₂ and ZrO₂ on one electrode, beyond the usual shift between those films, 30% of the barriers differed by over 0.25 eV (14% of their mean), and the worst by 2.5 eV, which can reverse the change on switching. So such a difference may come from the face that was found, and not from the film or electrode."]}, {"quantity": "the field along the polarisation, in MV/cm", "methods_and_checks": ["Each is a shorted, periodic stack at 0 K, relaxed in r²SCAN+rVV10 in VASP from one domain, with interfaces that the learned potential PET-MAD proposed. The other methods are single points on that structure. The electrodes are strained onto the film, by amounts and in cells that can differ between members. An alloy is one ordered arrangement. A stack with an electrode of pure Fe, Co or Ni has collinear spin, and any other has no spin, even if it's magnetic. A barrier is the distance from the Fermi level to the film's band edge, extrapolated to its outermost cations along the straight line of the electrostatic potential at its middle's atoms, whose slope is the field. In a polar (001) fluorite that line is fitted with a tail from each face, which falls to 31% a plane, so its field is the one that the middle would have without the faces' distortions. A cubic electrode on a perovskite starts from one registry in both polarities, and otherwise each polarity has its own lowest interfaces. A change in their bonding can outweigh the imperfect screening, and reverse the sign. The barriers' changes on switching also miss our mark. Eight are a mean of 0.7 eV (130%) from measured ones, which is worse than guessing no change. SrRuO₃'s screening length on BaTiO₃ is 2.1 and 3.4 times two measured ones. An electrode twice as thick moved two stacks' changes by 0.05 eV (14 and 10%). Faces of nearly the same energy can have very different barriers, and the search can miss a lower one. Between HfO₂, Hf₀.₅Zr₀.₅O₂ and ZrO₂ on one electrode, beyond the usual shift between those films, 30% of the barriers differed by over 0.25 eV (14% of their mean), and the worst by 2.5 eV, which can reverse the change on switching. So such a difference may come from the face that was found, and not from the film or electrode."]}]}